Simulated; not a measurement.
{"formula": "Tl2HgSnCl4", "space_group": "C2/m", "property": "effective masses", "method": {"name": "r²SCAN+rVV10 without spin–orbit coupling or phonons, as the bare bands' conductivity masses, averaged over each edge's carriers at 300 K", "program": "The DFT code and BoltzTraP2 26.3.1", "known_error": "In our tests against HSE06 with spin–orbit coupling, r²SCAN's mean masses were 8% off for the electrons of 12 semiconductors and 13% off for the holes of nine, which were mostly too light."}, "notes": ["A carrier's mass is the harmonic mean over directions.", "The distance to the next band is the least at one k-point, among the states within 0.1 eV of the edge.", "Spin–orbit coupling on its heavy atoms can change the masses markedly.", "Coordinates of k are in the reciprocal axes of the conventional cell.", "The remaining notes are on the crystal's structure and ground state.", "Without spin–orbit coupling, the gap in r²SCAN+rVV10 of a halide of Tl or Pb is typically about 10% too narrow.", "With spin–orbit coupling a gap in r²SCAN+rVV10 is usually too narrow, so it needn't be nearer the real one than the gap without."], "values": {"electron_mass_mₑ": 0.39, "electron_masses_by_direction_mₑ": {"along b": 0.32, "along [101]": 0.37, "at 20° from c": 0.52}, "electron_density_of_states_mass_mₑ": 0.63, "effective_density_of_conduction_states_at_300_K_per_cm3": 1.3e+19, "conduction_bottom_at": "zone-boundary point k = (0.5, 0.5, −0.5)", "distance_to_the_next_conduction_band_eV": 1.09, "hole_mass_mₑ": 0.53, "hole_masses_by_direction_mₑ": {"along b": 0.37, "at 6° from [10−1]": 0.52, "at 22° from the normal to the ab plane": 0.96}, "hole_density_of_states_mass_mₑ": 0.54, "effective_density_of_valence_states_at_300_K_per_cm3": 9.8e+18, "valence_top_at": "Γ", "distance_to_the_next_valence_band_eV": 0.87}, "structure": {"cell": {"a": 12.806, "b": 4.343, "c": 8.909, "beta": 110.51}, "sites": [["Tl", "4i", 0.3072, 0, 0.7966], ["Hg", "2a", 0, 0, 0], ["Sn", "2d", 0, 0.5, 0.5], ["Cl", "4i", 0.1252, 0, 0.4369], ["Cl", "4i", 0.3544, 0, 0.18]], "relaxed_in": "r²SCAN+rVV10", "starting_structure": "a calculated one from the Alexandria database"}, "ground_state": {"method": "r²SCAN+rVV10", "program": "dft", "energy_above_hull_meV_per_atom": 57, "magnetic_order": "none"}, "run_times": {"this_property": ["r²SCAN+rVV10 single point with band energies (8 atoms, 36 k-points, bands at 72 k-points): 12 s on 4 vCPUs (Intel Xeon).", "r²SCAN+rVV10 single point with band energies, 4 runs (8 atoms, 36 k-points): from 9 s (bands at 280 k-points) to 15 s (bands at 264 k-points) on 16 vCPUs (Intel Xeon), summing to 43 s.", "BoltzTraP2, band interpolation and Boltzmann transport (8 atoms, 2 bands, 576 irreducible k-points): 4 s on 4 vCPUs (AMD EPYC).", "Together these used 13 vCPU-minutes."]}}